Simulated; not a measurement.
{"formula": "Na4SrSi2Te6", "space_group": "C2", "property": "relaxed structure and formation energy", "method": {"name": "r²SCAN+rVV10", "program": "dft"}, "notes": ["A learned potential took the relaxation's first steps, and DFT finished it. No distortion of lower symmetry was looked for, except any that an order of spins or orbitals brings, so the crystal may be unstable against one.", "The values with spin–orbit coupling rest on a further run, with no atom moved. All the others leave it out.", "The hull is built from a list of measured and predicted phases of these elements, in the same method. Most of those were relaxed by a learned potential and then loosely by DFT, which in a few left the potential's cell as it was.", "A label such as Na1 counts that element's sites, in the structure's order.", "Our list of phases has no other structure of this formula, so none was compared.", "The gap in r²SCAN+rVV10 is typically 20 to 30% too narrow, by our tests.", "With spin–orbit coupling a gap in r²SCAN+rVV10 is usually too narrow, so it needn't be nearer the real one than the gap without."], "structure": {"cell": {"a": 7.644, "b": 13.218, "c": 8.387, "beta": 107.73}, "sites": [["Na", "2a", 0, 0, 0], ["Na", "2a", 0, 0.3257, 0], ["Na", "2a", 0, 0.6621, 0], ["Na", "2b", 0, 0.83, 0.5], ["Sr", "2b", 0, 0.1632, 0.5], ["Si", "4c", 0.048, 0.4958, 0.6475], ["Te", "4c", 0.2316, 0.492, 0.255], ["Te", "4c", 0.2315, 0.6548, 0.7456], ["Te", "4c", 0.244, 0.3417, 0.748]], "relaxed_in": "r²SCAN+rVV10", "before_relaxation": {"source": "a guess, made by putting other elements into another crystal's structure, and relaxing or resizing it with learned potentials", "space_group": "C2", "cell": {"a": 7.664, "b": 13.273, "c": 8.425, "beta": 107.7}, "sites": [["Na", "2a", 0, 0, 0], ["Na", "2a", 0, 0.3272, 0], ["Na", "2a", 0, 0.6637, 0], ["Na", "2b", 0, 0.8306, 0.5], ["Sr", "2b", 0, 0.1633, 0.5], ["Si", "4c", 0.0485, 0.4964, 0.6472], ["Te", "4c", 0.2306, 0.494, 0.255], ["Te", "4c", 0.2331, 0.6543, 0.7457], ["Te", "4c", 0.2422, 0.342, 0.747]]}}, "values": {"formation_energy_eV_per_atom": -0.942, "energy_above_hull_meV_per_atom": 0, "cohesive_energy_eV_per_atom": 3.34, "band_gap_eV": 2.25, "gap_is_direct": false, "least_direct_gap_eV": 2.3, "density_g_per_cm3": 4.12, "volume_Å3_per_atom": 31.04, "magnetic_order": "none", "formation_energy_with_spin_orbit_eV_per_atom": -0.935, "band_gap_with_spin_orbit_eV": 2.13, "least_direct_gap_with_spin_orbit_eV": 2.22, "dimensions_of_bonding": 3, "is_polar": true, "nearest_neighbours_Å": {"Si–Si": 2.36, "Si–Te": 2.51, "Na–Te": 3.16, "Sr–Te": 3.31}, "neighbours": {"Na1, Na2, Na3 and Na4": "6 Te at 3.16 to 3.39 Å [NaTe₆ octahedron, angles 80 to 101°]", "Sr": "6 Te (2 at 3.31 and 4 at 3.32 Å) [SrTe₆ octahedron, angles 88 to 94°]", "Si": "1 Si at 2.36 Å and 3 Te (1 at 2.51 and 2 at 2.52 Å) [SiTe₃, with angles of 110 and 111°]", "Te1, Te2 and Te3": "1 Si at 2.51 to 2.52 Å, 4 Na at 3.16 to 3.39 Å and 1 Sr at 3.31 to 3.32 Å"}, "shortest_distances_of_other_pairs_Å": {"Na–Si": 3.79}, "lowest_mixture_of_other_formulas": [{"formula": "Na4Si2Te5", "space_group": "P-1", "share_of_atoms": 0.846, "formation_energy_eV_per_atom": -0.73, "structure_is_by_analogy": true}, {"formula": "SrTe", "space_group": "Fm-3m", "share_of_atoms": 0.154, "formation_energy_eV_per_atom": -2.04, "structure_is_from": "the Materials Project"}], "energy_above_that_mixture_meV_per_atom": -10}, "notes_on_the_results": {"notes": ["Through their 6 Te, Na1 to Na3 each share edges with 8 Na, 2 Sr and 2 Si, and corners with 2 Na (Na–Te–Na 173 to 174°), 2 Sr and 2 Si. Through its 6 Te, Na4 shares edges with 6 Na and 3 Sr, and corners with 6 Na (Na–Te–Na 173 to 174°) and 6 Si. Through its 6 Te, Sr shares edges with 9 Na, and corners with 6 Na and 6 Si. Through its 3 Te, Si shares edges with 3 Na, and corners with 6 Na and 3 Sr.", "The formation energy is relative to bcc Na, fcc Sr (ferromagnetic in r²SCAN+rVV10, unlike the real metal; the moments lower that metal by about 8 meV per Sr atom), diamond Si and trigonal Te.", "The relaxed crystal is itself among the listed phases, one built by analogy with a form of Na₄EuSi₂Te₆.", "No moments survive from a start with parallel spins.", "The band gap is indirect, from a point near k = (0.34, 1, −0.25) to a point near k = (0.63, 0, 0). At their nearest, the two edges' k-points lie 0.21 Å⁻¹ apart. The least direct gap lies at a point near k = (0.33, 1, −0.02). Here k is in the reciprocal axes of the conventional cell."], "on_the_method": {"known_error": "On compounds with a large volume per atom in our tests, it missed measured formation enthalpies by 0.06 eV per atom and volumes by 1.7% on average. Its competing phases and elements may have used any of our builds. Put on one zero, their energies agreed within 0.13 meV per atom in nine of ten, but about one magnetic run in fifty ended in another state."}}, "run_times": {"relaxation_and_ground_state": ["The learned potential PET-MAD, first guess at the structure, which DFT may not use (13 atoms): 16 s on 4 vCPUs (AMD EPYC).", "r²SCAN+rVV10 single point, 2 runs (13 atoms, 3×3×3 k-mesh): 24 s and 56 s (spin-polarised) on 4 vCPUs (Intel Xeon).", "r²SCAN+rVV10 single point (13 atoms, 100 k-points): 17 s on 16 vCPUs (Intel Xeon).", "r²SCAN+rVV10 relaxation (13 atoms, 3×3×3 k-mesh, 5 steps): 18 s on 16 vCPUs (Intel Xeon).", "r²SCAN+rVV10 single point with band energies, 3 runs (13 atoms, 3×3×3 k-mesh): from 10 s (bands at 23 k-points) to 23 s (bands at 74 k-points) on 16 vCPUs (Intel Xeon), summing to 50 s.", "r²SCAN+rVV10+SOC single point with band energies, 2 runs (13 atoms, 3×3×3 k-mesh): 36 s (bands at 14 k-points) and 40 s (with a search for the band edges over many further k-points) on 16 vCPUs (Intel Xeon).", "Together these used 49 vCPU-minutes."]}}